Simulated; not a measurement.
{"series": "A metal's adatom takes a ligand from the terrace and desorbs (the metal and its face: Mo on Mo(110); the element that it takes: O; its other ligands, which are O atoms: 0; the atoms of that element on the cell's terrace: 1)", "what_changes": "the atoms of that element that it already has", "about": "These values are gathered from the members' own records, and the series may have further members that aren't given here. A pair of members is compared in the methods that have both. The methods disagree on it if two put it in opposite orders, each by more than any stated margin, and it's otherwise too close to tell if one is within that margin. Signs are counted likewise. A percentage is null where the mean size is within the margin. Agreement between methods doesn't show that they're right.", "quantities": [{"quantity": "the barrier to the ligand's uptake, from the lowest earlier minimum, in eV", "methods_and_checks": ["Plane-wave PAW DFT on slabs in the DFT code, with no zero-point terms. A learned potential proposed the structures, r²SCAN+rVV10 converged them, and any other method is a single point on those. This sort of step hasn't been checked against measurements. In a related check of 14 measured bonds of H, O, Cl and I atoms to metals, r²SCAN+rVV10 overbound by a mean 12% (28% in the four with a halogen), where RPBE erred by 5%. RPBE has no dispersion term, so can put a state that dispersion binds, as it does a large adsorbed molecule, far too high. The methods' agreement is therefore also counted without it. Each member's path starts from just one arrangement. So a difference of several tenths of an eV, or as much as a barrier itself, may only reflect the side from which the ligand comes, or a missed path."], "members": [{"member": "0", "note": "Its own record lists a doubt. One of its adsorbed product's ligands still sits in a hollow of the terrace. The barrier's saddle is that of the approach across the terrace, with the new bond's atoms still 3.5 Å apart.", "r²SCAN+rVV10": 0.71, "rev-vdW-DF2": 0.68, "RPBE": 0.69}, {"member": "1", "note": "Another ligand's bond also changes on the way, so the path isn't that of this uptake alone. It counts from a form of the surface 0.16 eV below the prepared one. One of its adsorbed product's ligands still sits in a hollow of the terrace."}, {"member": "2", "note": "Its own record lists a doubt. It counts from a form of the surface 0.17 eV below the prepared one. One of its adsorbed product's ligands still sits in a hollow of the terrace. The barrier counts from before a move of 3.7 Å to the path's start, whose own saddle wasn't located. ", "r²SCAN+rVV10": 1.25, "rev-vdW-DF2": 1.19, "RPBE": 1.22}], "agreement": {"margin": 0.03, "all methods but RPBE": {"on_each_member's_sign": {"agree": 2, "disagree": 0}, "on_each_pair's_order": {"agree": 1, "disagree": 0}}, "all methods": {"on_each_member's_sign": {"agree": 2, "disagree": 0}, "on_each_pair's_order": {"agree": 1, "disagree": 0}}, "rev-vdW-DF2 against r²SCAN+rVV10": {"on_each_member's_sign": {"agree": 2, "disagree": 0}, "on_each_pair's_order": {"agree": 1, "disagree": 0}, "mean_difference": -0.045, "mean_absolute_difference_as_percent_of_the_mean_size": 4.6, "mean_absolute_difference_in_changes_between_members_as_percent_of_their_mean_size": 5.6}, "RPBE against r²SCAN+rVV10": {"on_each_member's_sign": {"agree": 2, "disagree": 0}, "on_each_pair's_order": {"agree": 1, "disagree": 0}, "mean_difference": -0.025, "mean_absolute_difference_as_percent_of_the_mean_size": 2.6, "mean_absolute_difference_in_changes_between_members_as_percent_of_their_mean_size": 1.9}}}, {"quantity": "the reaction energy of the ligand's uptake, to the lowest adsorbed product found, in eV", "methods_and_checks": ["Plane-wave PAW DFT on slabs in the DFT code, with no zero-point terms. A learned potential proposed the structures, r²SCAN+rVV10 converged them, and any other method is a single point on those. This sort of step hasn't been checked against measurements. In a related check of 14 measured bonds of H, O, Cl and I atoms to metals, r²SCAN+rVV10 overbound by a mean 12% (28% in the four with a halogen), where RPBE erred by 5%. RPBE has no dispersion term, so can put a state that dispersion binds, as it does a large adsorbed molecule, far too high. The methods' agreement is therefore also counted without it."], "members": [{"member": "0", "note": "Its own record lists a doubt. One of its adsorbed product's ligands still sits in a hollow of the terrace.", "r²SCAN+rVV10": 0.5, "rev-vdW-DF2": 0.5, "RPBE": 0.56}, {"member": "1", "note": "Its own record lists a doubt. It counts from a form of the surface 0.16 eV below the prepared one. One of its adsorbed product's ligands still sits in a hollow of the terrace.", "r²SCAN+rVV10": 0.16, "rev-vdW-DF2": 0.1, "RPBE": 0.19}, {"member": "2", "note": "Its own record lists a doubt. It counts from a form of the surface 0.17 eV below the prepared one. One of its adsorbed product's ligands still sits in a hollow of the terrace.", "r²SCAN+rVV10": 1.04, "rev-vdW-DF2": 1.0}]}, {"quantity": "the desorption energy of the lowest adsorbed product found, in eV", "methods_and_checks": ["Plane-wave PAW DFT on slabs in the DFT code, with no zero-point terms. A learned potential proposed the structures, r²SCAN+rVV10 converged them, and any other method is a single point on those. This sort of step hasn't been checked against measurements. In a related check of 14 measured bonds of H, O, Cl and I atoms to metals, r²SCAN+rVV10 overbound by a mean 12% (28% in the four with a halogen), where RPBE erred by 5%. RPBE has no dispersion term, so can put a state that dispersion binds, as it does a large adsorbed molecule, far too high. The methods' agreement is therefore also counted without it."], "members": [{"member": "0", "note": "Its own record lists a doubt. One of its adsorbed product's ligands still sits in a hollow of the terrace.", "r²SCAN+rVV10": 6.17, "rev-vdW-DF2": 6.35, "RPBE": 5.08}, {"member": "1", "note": "Its own record lists a doubt. One of its adsorbed product's ligands still sits in a hollow of the terrace.", "r²SCAN+rVV10": 6.63, "rev-vdW-DF2": 6.35, "RPBE": 4.78}, {"member": "2", "note": "Its own record lists a doubt. One of its adsorbed product's ligands still sits in a hollow of the terrace.", "r²SCAN+rVV10": 6.72, "rev-vdW-DF2": 6.09, "RPBE": 4.22}], "agreement": {"margin": 0.03, "all methods but RPBE": {"on_each_member's_sign": {"agree": 3, "disagree": 0}, "on_each_pair's_order": {"agree": 0, "disagree": 2, "too_close_to_tell": 1}}, "all methods": {"on_each_member's_sign": {"agree": 3, "disagree": 0}, "on_each_pair's_order": {"agree": 0, "disagree": 3}}, "rev-vdW-DF2 against r²SCAN+rVV10": {"on_each_member's_sign": {"agree": 3, "disagree": 0}, "on_each_pair's_order": {"agree": 0, "disagree": 2, "too_close_to_tell": 1}, "mean_difference": -0.243, "mean_absolute_difference_as_percent_of_the_mean_size": 5.6, "mean_absolute_difference_in_changes_between_members_as_percent_of_their_mean_size": 147.3}, "RPBE against r²SCAN+rVV10": {"on_each_member's_sign": {"agree": 3, "disagree": 0}, "on_each_pair's_order": {"agree": 0, "disagree": 3}, "mean_difference": -1.81, "mean_absolute_difference_as_percent_of_the_mean_size": 27.9, "mean_absolute_difference_in_changes_between_members_as_percent_of_their_mean_size": 256.4}}}, {"quantity": "the reaction energy, to the product in the gas, in eV", "methods_and_checks": ["Plane-wave PAW DFT on slabs in the DFT code, with no zero-point terms. A learned potential proposed the structures, r²SCAN+rVV10 converged them, and any other method is a single point on those. This sort of step hasn't been checked against measurements. In a related check of 14 measured bonds of H, O, Cl and I atoms to metals, r²SCAN+rVV10 overbound by a mean 12% (28% in the four with a halogen), where RPBE erred by 5%. RPBE has no dispersion term, so can put a state that dispersion binds, as it does a large adsorbed molecule, far too high. The methods' agreement is therefore also counted without it."], "members": [{"member": "0", "note": "Its own record lists a doubt. One of its adsorbed product's ligands still sits in a hollow of the terrace.", "r²SCAN+rVV10": 6.67, "rev-vdW-DF2": 6.85, "RPBE": 5.63}, {"member": "1", "note": "Its own record lists a doubt. It counts from a form of the surface 0.16 eV below the prepared one. One of its adsorbed product's ligands still sits in a hollow of the terrace.", "r²SCAN+rVV10": 6.79, "rev-vdW-DF2": 6.45, "RPBE": 4.97}, {"member": "2", "note": "Its own record lists a doubt. It counts from a form of the surface 0.17 eV below the prepared one. One of its adsorbed product's ligands still sits in a hollow of the terrace.", "r²SCAN+rVV10": 7.76, "rev-vdW-DF2": 7.09, "RPBE": 5.27}], "agreement": {"margin": 0.03, "all methods but RPBE": {"on_each_member's_sign": {"agree": 3, "disagree": 0}, "on_each_pair's_order": {"agree": 2, "disagree": 1}}, "all methods": {"on_each_member's_sign": {"agree": 3, "disagree": 0}, "on_each_pair's_order": {"agree": 1, "disagree": 2}}, "rev-vdW-DF2 against r²SCAN+rVV10": {"on_each_member's_sign": {"agree": 3, "disagree": 0}, "on_each_pair's_order": {"agree": 2, "disagree": 1}, "mean_difference": -0.277, "mean_absolute_difference_as_percent_of_the_mean_size": 5.6, "mean_absolute_difference_in_changes_between_members_as_percent_of_their_mean_size": 78.0}, "RPBE against r²SCAN+rVV10": {"on_each_member's_sign": {"agree": 3, "disagree": 0}, "on_each_pair's_order": {"agree": 1, "disagree": 2}, "mean_difference": -1.78, "mean_absolute_difference_as_percent_of_the_mean_size": 25.2, "mean_absolute_difference_in_changes_between_members_as_percent_of_their_mean_size": 133.0}}}]}